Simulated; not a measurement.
{"formula": "Sc2Zn", "space_group": "Cmcm", "property": "magnetic ground state among collinear orders", "method": {"name": "r²SCAN", "program": "dft", "known_error": "On metals with no moment on V to Ni or in an f shell in our tests, it told rightly whether a magnet has a net moment or is an antiferromagnet in 4 of 7, gave moments to 7 of 18 that have no magnetic order, and made weak magnets' moments several times too large. Its competing phases and elements may have used any of our builds. Put on one zero, their energies agreed within 0.13 meV per atom in nine of ten, but about one magnetic run in fifty ended in another state."}, "caution": "Some of these results are doubtful; see the notes after them.", "values": {"magnetic_order": "none", "kind_of_order_is_decided_in_this_method": true, "net_moment_μB_per_formula_unit": 0.0}, "structure": {"cell": {"a": 3.386, "b": 15.118, "c": 4.799}, "sites": [["Sc", "4c", 0, 0.0813, 0.25], ["Sc", "4c", 0, 0.776, 0.25], ["Zn", "4c", 0, 0.4258, 0.25]], "relaxed_in": "r²SCAN", "starting_structure": "a calculated one, made by putting other elements into a structure from the Materials Project or the Crystallography Open Database and relaxing it with the learned potential PET-OMat"}, "ground_state": {"method": "r²SCAN", "program": "dft", "energy_above_hull_meV_per_atom": 44}, "notes_on_the_results": {"notes": ["The crystal lies 44 meV per atom above another structure of this formula, one from OQMD in space group Pnma.", "No lower state came from starting with parallel or opposed spins."]}}